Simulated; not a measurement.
{"formula": "URuGa", "space_group": "P-62m", "property": "magnetic ground state among collinear orders", "method": {"name": "r²SCAN", "program": "dft", "known_error": "On compounds of Ce, Yb and the actinides in our tests, it told rightly whether a magnet has a net moment or is an antiferromagnet in 29 of 41, and gave moments to 30 of 43 that have no magnetic order."}, "notes": ["The moments are spins alone, and a site's is that within a sphere whose radius is about 0.4 of its atom's shortest bond.", "A label such as Ru1 counts that element's sites, in the structure's order.", "The values with spin–orbit coupling rest on a further run, with no atom moved and the spins started along c. All the others leave it out.", "The polarisation is averaged over about 0.1 eV.", "A partly filled 5f shell has several states in r²SCAN, and a calculation can end in one that is up to 0.1 eV per atom above the lowest, with another gap and another ranking of the magnetic orders. In our tests, r²SCAN's volumes for metals with moments on uranium ran from 4% too small to 7% too large.", "The moments on uranium are the spins alone, without the orbital moment, which opposes the spin and is usually as large or larger. The real moments on uranium, and their order, may be quite different, and in many such metals they vanish.", "DFT can miss strong correlation in the 5f bands of uranium, so the real states at the Fermi level may be quite different.", "r²SCAN can give a metal moments that are too large, or that the real one lacks, and can choose the wrong order."], "caution": "Some of these results are doubtful; see the notes after them.", "values": {"magnetic_order": "ferromagnetic", "kind_of_order_is_decided_in_this_method": true, "net_moment_μB_per_formula_unit": 2.04, "magnetisation_T": 0.43, "site_moments_μB": {"U": 1.87, "Ru1": -0.13, "Ru2": -0.29}, "spin_polarisation_at_fermi_level_percent": 5, "with_spin_orbit": {"sizes_of_spin_moments_μB": {"U": 1.7, "Ru": {"from": 0.11, "to": 0.24}}, "net_spin_moment_μB_per_formula_unit": 1.89}, "without_it_on_the_same_k_points": {"sizes_of_spin_moments_μB": {"U": 1.89, "Ru": {"from": 0.13, "to": 0.28}}, "net_spin_moment_μB_per_formula_unit": 2.07}, "list_of_orders": [{"order": "parallel spins", "energy_meV_per_magnetic_atom": 0}, {"order": "spins opposed in none of the U–U pairs at 3.54 Å, half at 4.05 Å and none at 5.05 Å", "energy_meV_per_magnetic_atom": 22}, {"order": "spins opposed in 2/3 of the U–U pairs at 3.54 Å, all at 4.05 Å and none at 5.05 Å", "energy_meV_per_magnetic_atom": 28}, {"order": "spins opposed in 2/3 of the U–U pairs at 3.54 Å, all at 4.05 Å and 2/3 at 5.05 Å", "energy_meV_per_magnetic_atom": 29}]}, "structure": {"cell": {"a": 6.858, "c": 4.047}, "sites": [["U", "3f", 0.4249, 0, 0], ["Ru", "1a", 0, 0, 0], ["Ru", "2d", "1/3", "2/3", 0.5], ["Ga", "3g", 0.7648, 0, 0.5]], "relaxed_in": "r²SCAN", "starting_structure": "a calculated one from the Materials Project"}, "ground_state": {"method": "r²SCAN", "program": "dft", "energy_above_hull_meV_per_atom": 0}, "notes_on_the_results": {"notes": ["By their coarse meshes of k-points, the list's energies can be several meV off.", "The opposed moments on Ru are too small to count in the order's name, and over 0.5 μB they would make it ferrimagnetic.", "This is the lowest state found from 11 collinear starts. The list's distances and energies, per U, are from rougher runs with fewer k-points, on the structure relaxed from parallel spins. With the two compared states relaxed and with the full k-points, the best other state lies 18.3 meV per U higher. The list leaves out further states, from +31 up."]}}